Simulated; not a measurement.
{"formula": "CuAu6Al2", "space_group": "Fmmm", "property": "optical response and colour of a metal", "method": {"name": "r²SCAN", "program": "dft", "known_error": "In our tests on 21 metals, its reflectance near 633 nm missed the measured one by 4 percentage points in the median, but by 19 to 28 in copper, TiN and AuAl₂, and in an earlier test by 38 in VN."}, "notes": ["The spectrum is that of independent particles, without local fields or spin–orbit coupling. The free electrons' damping isn't calculated, but taken as 0.1 eV. The transitions between bands are smeared by 0.1 eV, and their lifetimes, which would smooth peaks and dips, are left out.", "A reflectance is a flat surface's at normal incidence, and the colour is that of its mirror reflection in daylight. They and ε are means over polarisations. The film is free-standing and has that mean ε, and the sunlight is AM1.5G. The sphere is far smaller than the wavelength, and a value for a range is a mean over photon energy.", "r²SCAN puts the filled d bands of Au too high, so any transitions from them begin too low, in a true metal by some tenths of an eV.", "The lowest plasmon is taken as the first energy at which ε₁ rises through zero with an ε₂ under 2, or under 5 if that zero is sharp."], "values": {"unscreened_plasma_energy_of_free_electrons_eV": 7.87, "least_unscreened_plasma_energy_over_polarisations_eV": 7.76, "polarisation_of_plasmon_and_onset": "none, as they are those of the mean ε", "lowest_plasmon_eV": null, "interband_onset_eV": null, "reflectance_percent": {"450 nm": 57, "550 nm": 70, "633 nm": 78, "650 nm": 79}, "permittivity_at_633_nm": {"ε1": -17, "ε2": 11}, "interband_ε2": {"0.5 eV": 57, "0.75 eV": 43, "1 eV": 25, "1.25 eV": 17, "1.5 eV": 14, "2 eV": 9.4, "3 eV": 8.2, "5 eV": 4.9}, "plasmonic_quality_−ε1/ε2_at_633_nm": 1.5, "colour_CIELAB": {"L*": 87, "a*": 2, "b*": 11, "C*": 11}, "sunlight_absorbed_by_an_opaque_piece_percent": 22, "daylight_through_a_10_nm_film_percent": 35, "width_of_hyperbolic_range_eV": 0.0, "absorption_of_a_small_sphere_in_water_um2_per_um3": {"400 to 700 nm": 22, "700 to 1350 nm": 2.3}, "mean_interband_ε2_from_800_to_2500_nm": 29}, "structure": {"cell": {"a": 4.23, "b": 10.789, "c": 12.732}, "sites": [["Cu", "4a", 0, 0, 0], ["Au", "8h", 0, 0.3416, 0], ["Au", "16m", 0, 0.1488, 0.17], ["Al", "8i", 0, 0, 0.3433]], "relaxed_in": "r²SCAN", "starting_structure": "a calculated one from the Alexandria database"}, "ground_state": {"method": "r²SCAN", "program": "dft", "energy_above_hull_meV_per_atom": 1, "magnetic_order": "none"}, "notes_on_the_results": {"notes": ["The free electrons' plasma energy is 7.87 eV (7.9 along a, 7.9 along b and 7.8 along c). The mean ε₁ first rises through zero at 6.15 eV, but with an ε₂ of 4.4 that is too damped to count as a plasmon. With such a loss a zero counts only if its width is under a fifth of its energy, and this one's width is more than that energy. The mean ε has no plasmon up to 20 eV.", "The mean ε₂ of the transitions between bands is already over 1 at 0.3 eV, the lowest energy that is looked at, so no onset is given.", "The absorption of a small sphere of it in water has no strong, clear peak between 0.5 and 5 eV, but rises to 85 μm² per μm³ by 5 eV. The sphere's plasmon needs ε₁ near −3.5 and a small ε₂.", "From 5.98 eV to 6.28 eV, ε₁ is negative for one polarisation and positive for another, and that is the widest of several such stretches. But to count as hyperbolic it has to be larger in size than ε₂ in both, and no such range is 0.05 eV wide. Within that stretch it comes nearest at 6.14 eV, where ε is −0.02 + 4.5i along a, −0.09 + 4.0i along b and 0.09 + 4.5i along c."]}, "run_times": {"this_property": ["r²SCAN single point with independent-particle optics (9 atoms, 480 k-points, 44 empty bands, k·p interpolation between the k-points): 41 min on 4 vCPUs (AMD EPYC)."]}}